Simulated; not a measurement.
{"series": "A molecule breaks one of a surface atom's bonds (the etchant: Cl₂; the proton's relay: none; the surface: Si₀.₅Ge₀.₅(100)-(2×1), with one Cl on each dimer atom; the site: 4; the atom's end groups at first: Cl; the kind of bond: one to the solid; the earlier steps' gas: Cl₂)", "what_changes": "the number of earlier steps on that atom, and where an atom has unlike bonds the one that breaks", "about": "These values are gathered from the members' own records, and the series may have further members that aren't given here. A pair of members is compared in the methods that have both. The methods disagree on it if two put it in opposite orders, each by more than any stated margin, and it's otherwise too close to tell if one is within that margin. Signs are counted likewise. A percentage is null where the mean size is within the margin. Agreement between methods doesn't show that they're right.", "quantities": [{"quantity": "the reaction energy, in eV", "methods_and_checks": [{"for": ["0, (*Ge)₂(*GeCl)SiCl, bond to *Ge (a back bond)", "0, (*Ge)₂(*GeCl)SiCl, bond to *GeCl (a dimer bond)", "2, (*Ge)SiCl₃, bond to *Ge (a back bond)"], "about": "Plane-wave PAW DFT on slabs in VASP 6.6.1, with no zero-point terms. A learned potential proposed the structures, r²SCAN+rVV10 converged them, and any other method is a single point on those. Where 17 saddles from the same search were set against experiments, mostly for small molecules on silicon and metals, r²SCAN+rVV10's energy from the gas was off by 0.38 eV on average (70% of their mean size), and too low in 16. Against seven measured activation energies of eliminations from silanes, halodisilanes and germanes in the gas, r²SCAN+rVV10 with zero-point terms was off by 0.18 eV on average (8%), and missed our mark on the changes between like reactions (0.28 eV off, or about 100% of their mean size). On those molecules ωB97M-V (7%) and CCSD(T) (5%) met our marks. The highest step of one atom's removal didn't predict the measured activation energies of eight whole etches of Si and SiO₂, and missed our mark. Three of those, all by halogens or their atoms, had a stage for which no path to a stable product was found, and the other five were off by 0.8 eV on average (about 80%). These checks, and any counts of repeated searches, are from calculations in our DFT code, another code. The quickest 26 of 28 steps that were searched afresh in both codes had the same sort of outcome, though in one a search found only a part of the path. Their r²SCAN+rVV10 barriers and other energies differed by a mean 0.018 eV (under 2%), and by at most 0.05 eV but for two reaction energies (0.13 and 0.28 eV), whose searches probably found different products. The other 2 weren't compared. RPBE has no dispersion term, so can put a state that dispersion binds, as it does a large adsorbed molecule, far too high. The methods' agreement is therefore also counted without it."}, {"for": ["1, (*Ge)₂SiCl₂, bond to *Ge (a back bond)"], "about": "Plane-wave PAW DFT on slabs in VASP 6.6.1, with no zero-point terms. A learned potential proposed the structures, r²SCAN+rVV10 converged them, and any other method is a single point on those. Where 17 saddles from the same search were set against experiments, mostly for small molecules on silicon and metals, r²SCAN+rVV10's energy from the gas was off by 0.38 eV on average (70% of their mean size), and too low in 16. Against seven measured activation energies of eliminations from silanes, halodisilanes and germanes in the gas, r²SCAN+rVV10 with zero-point terms was off by 0.18 eV on average (8%), and missed our mark on the changes between like reactions (0.28 eV off, or about 100% of their mean size). On those molecules ωB97M-V (7%) and CCSD(T) (5%) met our marks. The highest step of one atom's removal didn't predict the measured activation energies of eight whole etches of Si and SiO₂, and missed our mark. Three of those, all by halogens or their atoms, had a stage for which no path to a stable product was found, and the other five were off by 0.8 eV on average (about 80%). These checks, and any counts of repeated searches, are from calculations in our DFT code, another code. The quickest 26 of 28 steps that were searched afresh in both codes had the same sort of outcome, though in one a search found only a part of the path. Their r²SCAN+rVV10 barriers and other energies differed by a mean 0.018 eV (under 2%), and by at most 0.05 eV but for two reaction energies (0.13 and 0.28 eV), whose searches probably found different products. The other 2 weren't compared. RPBE has no dispersion term, so can put a state that dispersion binds, as it does a large adsorbed molecule, far too high. The methods' agreement is therefore also counted without it. A value “on a cluster” is a hybrid's on the slab, corrected to the named method on a cluster that is cut from it, and so isn't independent of that hybrid's."}], "members": [{"member": "0, (*Ge)₂(*GeCl)SiCl, bond to *Ge (a back bond)", "note": "Its own record lists a doubt. A search for the etchant's first reaction there has a record of its own.", "r²SCAN+rVV10": -1.65, "HSE06-D3(BJ)": -1.5, "rev-vdW-DF2": -1.58, "RPBE": -0.22}, {"member": "0, (*Ge)₂(*GeCl)SiCl, bond to *GeCl (a dimer bond)", "note": "Its own record lists a doubt. A search for the etchant's first reaction there has a record of its own.", "r²SCAN+rVV10": -1.7, "HSE06-D3(BJ)": -1.57, "rev-vdW-DF2": -1.6, "RPBE": -0.08}, {"member": "1, (*Ge)₂SiCl₂, bond to *Ge (a back bond)", "note": "Its own record lists a doubt. Its layer is crowded, and the value includes that strain or its relief. It's to the lowest product found, which is at another bond or site than the path. The path's own is -2.32 eV in r²SCAN+rVV10.", "r²SCAN+rVV10": -2.63, "HSE06-D3(BJ)": -2.49, "rev-vdW-DF2": -2.44, "RPBE": -1.45}, {"member": "2, (*Ge)SiCl₃, bond to *Ge (a back bond)", "note": "Its own record lists a doubt. Earlier steps left its group in a pit, and the value includes the relief of any strain there. Its layer is crowded, and the value includes that strain or its relief.", "r²SCAN+rVV10": -4.16, "HSE06-D3(BJ)": -3.85, "rev-vdW-DF2": -3.8, "RPBE": -5.02}], "agreement": {"margin": 0.03, "all methods but RPBE": {"on_each_member's_sign": {"agree": 4, "disagree": 0}, "on_each_pair's_order": {"agree": 5, "disagree": 0, "too_close_to_tell": 1}}, "all methods": {"on_each_member's_sign": {"agree": 4, "disagree": 0}, "on_each_pair's_order": {"agree": 5, "disagree": 1}}, "HSE06-D3(BJ) against r²SCAN+rVV10": {"on_each_member's_sign": {"agree": 4, "disagree": 0}, "on_each_pair's_order": {"agree": 6, "disagree": 0}, "mean_difference": 0.182, "mean_absolute_difference_as_percent_of_the_mean_size": 7.2, "mean_absolute_difference_in_changes_between_members_as_percent_of_their_mean_size": 6.5}, "rev-vdW-DF2 against r²SCAN+rVV10": {"on_each_member's_sign": {"agree": 4, "disagree": 0}, "on_each_pair's_order": {"agree": 5, "disagree": 0, "too_close_to_tell": 1}, "mean_difference": 0.18, "mean_absolute_difference_as_percent_of_the_mean_size": 7.1, "mean_absolute_difference_in_changes_between_members_as_percent_of_their_mean_size": 11.3}, "RPBE against r²SCAN+rVV10": {"on_each_member's_sign": {"agree": 4, "disagree": 0}, "on_each_pair's_order": {"agree": 5, "disagree": 1}, "mean_difference": 0.843, "mean_absolute_difference_as_percent_of_the_mean_size": 50.2, "mean_absolute_difference_in_changes_between_members_as_percent_of_their_mean_size": 90.9}}}, {"quantity": "the adsorption energy, in eV", "methods_and_checks": [{"for": ["0, (*Ge)₂(*GeCl)SiCl, bond to *GeCl (a dimer bond)"], "about": "Plane-wave PAW DFT on slabs in VASP 6.6.1, with no zero-point terms. A learned potential proposed the structures, r²SCAN+rVV10 converged them, and any other method is a single point on those. Where 17 saddles from the same search were set against experiments, mostly for small molecules on silicon and metals, r²SCAN+rVV10's energy from the gas was off by 0.38 eV on average (70% of their mean size), and too low in 16. Against seven measured activation energies of eliminations from silanes, halodisilanes and germanes in the gas, r²SCAN+rVV10 with zero-point terms was off by 0.18 eV on average (8%), and missed our mark on the changes between like reactions (0.28 eV off, or about 100% of their mean size). On those molecules ωB97M-V (7%) and CCSD(T) (5%) met our marks. The highest step of one atom's removal didn't predict the measured activation energies of eight whole etches of Si and SiO₂, and missed our mark. Three of those, all by halogens or their atoms, had a stage for which no path to a stable product was found, and the other five were off by 0.8 eV on average (about 80%). These checks, and any counts of repeated searches, are from calculations in our DFT code, another code. The quickest 26 of 28 steps that were searched afresh in both codes had the same sort of outcome, though in one a search found only a part of the path. Their r²SCAN+rVV10 barriers and other energies differed by a mean 0.018 eV (under 2%), and by at most 0.05 eV but for two reaction energies (0.13 and 0.28 eV), whose searches probably found different products. The other 2 weren't compared. RPBE has no dispersion term, so can put a state that dispersion binds, as it does a large adsorbed molecule, far too high. The methods' agreement is therefore also counted without it."}, {"for": ["1, (*Ge)₂SiCl₂, bond to *Ge (a back bond)"], "about": "Plane-wave PAW DFT on slabs in VASP 6.6.1, with no zero-point terms. A learned potential proposed the structures, r²SCAN+rVV10 converged them, and any other method is a single point on those. Where 17 saddles from the same search were set against experiments, mostly for small molecules on silicon and metals, r²SCAN+rVV10's energy from the gas was off by 0.38 eV on average (70% of their mean size), and too low in 16. Against seven measured activation energies of eliminations from silanes, halodisilanes and germanes in the gas, r²SCAN+rVV10 with zero-point terms was off by 0.18 eV on average (8%), and missed our mark on the changes between like reactions (0.28 eV off, or about 100% of their mean size). On those molecules ωB97M-V (7%) and CCSD(T) (5%) met our marks. The highest step of one atom's removal didn't predict the measured activation energies of eight whole etches of Si and SiO₂, and missed our mark. Three of those, all by halogens or their atoms, had a stage for which no path to a stable product was found, and the other five were off by 0.8 eV on average (about 80%). These checks, and any counts of repeated searches, are from calculations in our DFT code, another code. The quickest 26 of 28 steps that were searched afresh in both codes had the same sort of outcome, though in one a search found only a part of the path. Their r²SCAN+rVV10 barriers and other energies differed by a mean 0.018 eV (under 2%), and by at most 0.05 eV but for two reaction energies (0.13 and 0.28 eV), whose searches probably found different products. The other 2 weren't compared. RPBE has no dispersion term, so can put a state that dispersion binds, as it does a large adsorbed molecule, far too high. The methods' agreement is therefore also counted without it. A value “on a cluster” is a hybrid's on the slab, corrected to the named method on a cluster that is cut from it, and so isn't independent of that hybrid's."}], "members": [{"member": "0, (*Ge)₂(*GeCl)SiCl, bond to *GeCl (a dimer bond)", "note": "Its own record lists a doubt. A search for the etchant's first reaction there has a record of its own.", "r²SCAN+rVV10": -0.21, "HSE06-D3(BJ)": -0.21, "rev-vdW-DF2": -0.21, "RPBE": 0.11}, {"member": "1, (*Ge)₂SiCl₂, bond to *Ge (a back bond)", "note": "Its own record lists a doubt. Its layer is crowded, and the value includes that strain or its relief.", "r²SCAN+rVV10": -0.24, "HSE06-D3(BJ)": -0.24, "rev-vdW-DF2": -0.24, "RPBE": 0.22, "ωB97M-V on a cluster": -0.23}], "agreement": {"margin": 0.03, "all methods but RPBE and ωB97M-V on a cluster": {"on_each_member's_sign": {"agree": 2, "disagree": 0}, "on_each_pair's_order": {"agree": 0, "disagree": 0, "too_close_to_tell": 1}}, "all methods": {"on_each_member's_sign": {"agree": 0, "disagree": 2}, "on_each_pair's_order": {"agree": 0, "disagree": 0, "too_close_to_tell": 1}}, "HSE06-D3(BJ) against r²SCAN+rVV10": {"on_each_member's_sign": {"agree": 2, "disagree": 0}, "on_each_pair's_order": {"agree": 0, "disagree": 0, "too_close_to_tell": 1}, "mean_difference": 0.0, "mean_absolute_difference_as_percent_of_the_mean_size": 0.0, "mean_absolute_difference_in_changes_between_members_as_percent_of_their_mean_size": null}, "rev-vdW-DF2 against r²SCAN+rVV10": {"on_each_member's_sign": {"agree": 2, "disagree": 0}, "on_each_pair's_order": {"agree": 0, "disagree": 0, "too_close_to_tell": 1}, "mean_difference": 0.0, "mean_absolute_difference_as_percent_of_the_mean_size": 0.0, "mean_absolute_difference_in_changes_between_members_as_percent_of_their_mean_size": null}, "RPBE against r²SCAN+rVV10": {"on_each_member's_sign": {"agree": 0, "disagree": 2}, "on_each_pair's_order": {"agree": 0, "disagree": 0, "too_close_to_tell": 1}, "mean_difference": 0.39, "mean_absolute_difference_as_percent_of_the_mean_size": 173.3, "mean_absolute_difference_in_changes_between_members_as_percent_of_their_mean_size": null}}}]}